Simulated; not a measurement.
{"formula": "MnCr2TiO6", "space_group": "R3", "property": "refractive index and optical absorption", "method": {"name": "r²SCAN+U by independent particles, moved to HSE06's gap, without excitons, local fields, phonons or spin–orbit coupling", "program": "dft", "known_error": "We have no test on magnets, and in our tests on 54 other crystals with direct gaps over 1.2 eV, it missed the refractive index measured below the gap by 3% on average."}, "notes": ["In a magnet one shift for all transitions is crude, and those within an ion's own shell, which colour many such crystals, are missing.", "The onsets share the error of HSE06's gap. In our tests on 44 magnetic insulators of 3d metals, HSE06 missed the measured gap, mostly an edge of absorption, by 0.7 eV on average, and was usually too wide.", "Coordinates of k are in the reciprocal axes of the conventional cell.", "The remaining notes are on the crystal's structure and ground state.", "In our tests on oxides, the gap in r²SCAN with a U missed measured ones by 0.5 eV on average, and was about as often too wide as too narrow.", "r²SCAN+U can choose the wrong magnetic order, or give one to a crystal that really has none."], "structure": {"cell": {"a": 5.076, "c": 13.759}, "sites": [["Mn", "3a", 0, 0, 0], ["Cr", "3a", 0, 0, 0.2106], ["Cr", "3a", 0, 0, 0.7111], ["Ti", "3a", 0, 0, 0.5091], ["O", "9b", -0.0028, 0.3162, 0.1197], ["O", "9b", 0.0574, 0.6954, 0.2798]], "relaxed_in": "r²SCAN+U (U = 1.7 eV on Mn, 1 eV on Cr and 1.4 eV on Ti)", "starting_structure": "a calculated one from the Alexandria database"}, "values": {"refractive_index_at_long_wavelengths": 2.31, "electronic_permittivity": 5.34, "refractive_index_at_589_nm": 2.43, "refractive_index_at_589_nm_by_polarisation": {"across c": 2.44, "along c": 2.4}, "birefringence_at_long_wavelengths": 0.04, "birefringence_at_589_nm": 0.039, "abbe_number": 13, "onset_of_direct_absorption_at_1_per_μm_eV": 3.31, "onset_above_band_gap_eV": 0.2, "onset_of_direct_absorption_at_10_per_μm_eV": 3.41, "direct_absorption_at_589_nm_per_μm": 0, "efficiency_of_an_ideal_solar_cell_0.5_μm_thick_by_direct_absorption_percent": 2.1}, "ground_state": {"method": "r²SCAN+U", "program": "dft", "energy_above_hull_meV_per_atom": 48, "magnetic_order": "ferrimagnetic"}, "notes_on_the_results": {"notes": ["Every transition is moved up by 0.95 eV, which makes the least direct gap 3.27 eV, as in HSE06. The band gap in HSE06 is 3.11 eV, and without phonons nothing is absorbed between the two.", "The transition across r²SCAN+U's least direct gap, at the zone-boundary point k = (0, 0.5, 1), is weak: its Kane energy 2|p|²/m is 0.04 eV, as a mean over polarisations (0.06 across c and 0.00 along c). The first transition at that point whose mean Kane energy is 1 eV or more lies 2.75 eV higher.", "The polarisations' onsets lie close together: their spread, from where one reaches 1 per μm to where all do, is 0.01 eV.", "Up to 10 eV, the mean ε₂, smoothed by 0.1 eV, has peaks of 4.4 at 3.8 eV, 3.6 at 4.9 eV, 6.4 at 6.2 eV and 6.5 at 7.9 eV.", "Sunlight (AM1.5G) offers 1.3 mA/cm² above the band gap of 3.11 eV, of which a film 500 nm thick on a mirror, with no reflection at its front, absorbs 0.8 by direct transitions. With only the radiative loss of a perfect absorber with that gap, a film's efficiency would be 2.1%."]}, "run_times": {"this_property": ["HSE06 single point with band energies (10 atoms, 4×4×4 k-mesh, bands at 3 k-points, spin-polarised): 26 s on 16 vCPUs (AMD EPYC).", "r²SCAN+U single point with independent-particle optics, 2 runs (10 atoms, 432 k-points, spin-polarised): 38 s (1 k-point for the optics, 34 empty bands) and 2.5 min (46 empty bands, k·p interpolation between the k-points) on 16 vCPUs (AMD EPYC).", "Together these used 57 vCPU-minutes."]}}